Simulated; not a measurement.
{"material": "amorphous AlN", "defect": "electrons trapped by the film itself, singly and as a closed-shell pair", "method": "These results are calculated by density functional theory, in the hybrid HSE06 unless a key names another functional. The film is modelled by 6 periodic cells, with no surface, which were chosen from 12 for a low energy and a wide gap. First the learned potential PET-MAD-S 1.6 quenched them from the melt at about 100 K/ps, with springs to keep hot anions from pairing. r²SCAN then aged each by keeping whichever of over 100 local disturbances lowered it, and r²SCAN+rVV10 relaxed it to zero stress. Plain r²SCAN then relaxed its atoms once more. Each site is one cell, with the deepest trap that was found in it at each charge. A pair can lie elsewhere than a single carrier, or switch several bonds, so U needn't be one trap's. Our plane-wave PAW DFT code relaxed each charge at fixed volume and spin, first in r²SCAN (500 eV) from distorted starts and from the neighbouring charges' structures, and then in HSE06 (450 eV) from the best of those, at the k-point (¼, ¼, ¼), with Γ too for the band edges. Spin–orbit coupling and zero-point motion are left out. Charged cells have Kumagai and Oba's correction, and vertical levels that of Gake et al., both in our own code, with the film's dielectric constants from perturbation theory in r²SCAN, at Γ in one to three of its cells.", "known_error": "In our tests, mostly on vacancies, H and main-group guests in oxides and nitrides, a site's thermodynamic level in HSE06 moved by 0.05 eV in VASP at the same structures (root mean square), by 0.2 in a cell four times as large, and by 0.2 with 60% more starts, which moved a mean of six sites by 0.1. Most hardly moved, and a few by 1 eV or more. Those starts moved HSE06's vertical levels by 0.4 eV, and formation energies in both HSE06 and r²SCAN by 0.2, apart from two sites in Si₃N₄. Where we compared them, HSE06's gaps of such cells lay from about 1.5 eV under measured ones (SiO₂ and AlN) to about 1 over (Nb₂O₅), so whether a level near an edge is in a real film's gap isn't settled.", "check_against_measurements": "We found no measured level of an identified defect in an amorphous nitride. In HSE06, eleven vertical levels in amorphous oxides were 0.9 eV from measured absorption, photoemission and detrapping energies (root mean square), which misses our bar of 0.6, though an absorption also has the attraction that these leave out. The error in a change was 1.2 eV, against 2.1 for predicting none. HSE06's thermodynamic levels in two silicate glasses failed against redox potentials in melts: under 80% of pairs were in order, and changes were worse than predicting none. A melt compensates each charge and these cells don't, and the errors follow the defect's charge, by about 1 eV for each unit.", "definitions": "A level is the Fermi level at which two relaxed charges are equal in energy, whatever barrier lies between them. A vertical level keeps the atoms of its first charge, and has no attraction between electron and hole. Each method's edges are its own highest filled and lowest empty levels of the same cell with nothing added. They can be tail states, and they and the film's own traps can lie on the miscoordinated atoms that a fast quench leaves. U is the level at which a charge gains an electron less that at which it loses one. A carrier counts as spread if under about half of it lies in a sphere of 15 atoms' volume. So small a cell can't hold a shallow, hydrogen-like state. A state with no unpaired electron is spin-restricted. Each method has its own state of each charge, which is the lowest that it found, except that one with a spread carrier has to be 0.7 eV lower to count. Charges that weren't tried can be lower, as the film itself can trap further carriers. A bond is any contact within 0.45 Å of the covalent radii's sum that no third atom bridges at over 80°.", "charges_tried": ["0", "−1", "−2"], "sites": 6, "levels": [{"charges": "0/−1", "above_valence_edge_in_hse06_ev": {"mean": 3.32, "standard_deviation": 0.23, "sites": 6}, "below_conduction_edge_in_hse06_ev": {"mean": 0.2, "standard_deviation": 0.2, "sites": 6}, "above_valence_edge_by_site_in_hse06_ev": [3.33, 3.19, 3.27, 3.66, 2.99, 3.46], "above_valence_edge_in_r2scan_ev": {"mean": 2.66, "standard_deviation": 0.23, "sites": 6}, "notes_on_hse06": ["At 1 of the 6 sites it lies above the conduction edge, so charge −1 is at best metastable."]}, {"charges": "−1/−2", "above_valence_edge_in_hse06_ev": {"mean": 3.1, "standard_deviation": 0.43, "sites": 6}, "below_conduction_edge_in_hse06_ev": {"mean": 0.42, "standard_deviation": 0.37, "sites": 6}, "above_valence_edge_by_site_in_hse06_ev": [3.56, 2.5, 3.08, 3.49, 3.28, 2.7], "above_valence_edge_in_r2scan_ev": {"mean": 2.58, "standard_deviation": 0.42, "sites": 6}}, {"charges": "0/−2", "above_valence_edge_in_hse06_ev": {"mean": 3.21, "standard_deviation": 0.26, "sites": 6}, "below_conduction_edge_in_hse06_ev": {"mean": 0.31, "standard_deviation": 0.2, "sites": 6}, "above_valence_edge_by_site_in_hse06_ev": [3.44, 2.84, 3.18, 3.57, 3.13, 3.08], "above_valence_edge_in_r2scan_ev": {"mean": 2.62, "standard_deviation": 0.26, "sites": 6}}], "vertical_levels": [{"from_charge": "−1", "to_charge": "0", "above_valence_edge_in_hse06_ev": {"mean": 1.89, "standard_deviation": 0.28, "sites": 6}, "below_conduction_edge_in_hse06_ev": {"mean": 1.62, "standard_deviation": 0.27, "sites": 6}, "above_valence_edge_by_site_in_hse06_ev": [1.98, 1.39, 1.94, 2.27, 1.92, 1.86]}, {"from_charge": "−1", "to_charge": "−2", "above_valence_edge_in_hse06_ev": {"mean": 4.32, "standard_deviation": 0.19, "sites": 5}, "below_conduction_edge_in_hse06_ev": {"mean": -0.82, "standard_deviation": 0.17, "sites": 5}, "above_valence_edge_by_site_in_hse06_ev": [4.58, 4.06, 4.28, null, 4.43, 4.25], "notes_on_hse06": ["At 5 of the 6 sites it lies within the conduction band.", "At 1 of the 6 sites there is no value, as a carrier lay away from the defect, the orbital nearest the gap wasn't the defect's, the changed state wasn't found on it, or a calculation failed. The mean leaves such sites out."]}, {"from_charge": "−2", "to_charge": "−1", "above_valence_edge_in_hse06_ev": {"mean": 1.86, "standard_deviation": 0.51, "sites": 6}, "below_conduction_edge_in_hse06_ev": {"mean": 1.66, "standard_deviation": 0.47, "sites": 6}, "above_valence_edge_by_site_in_hse06_ev": [2.43, 1.03, 2.01, 2.13, 2.07, 1.48]}], "u_by_charge_in_hse06_ev": {"−1": {"mean": -0.22, "standard_deviation": 0.44, "sites": 6}}, "states_in_hse06": [{"charge": "0", "sites_where_it_is_the_lowest_of_the_charges_tried_somewhere_in_the_gap": 6, "sites_by_unpaired_electrons": {"0": 6}}, {"charge": "−1", "sites_by_where_its_carriers_lie": {"bound": 6}, "sites_where_it_is_the_lowest_of_the_charges_tried_somewhere_in_the_gap": 2, "sites_by_unpaired_electrons": {"1": 6}, "sites_by_element_with_most_spin": {"Al": 6}}, {"charge": "−2", "sites_by_where_its_carriers_lie": {"bound": 6}, "sites_where_it_is_the_lowest_of_the_charges_tried_somewhere_in_the_gap": 6, "sites_by_unpaired_electrons": {"0": 6}}], "film": {"cells": 6, "atoms_in_a_cell": {"Al": 54, "N": 54}, "atoms_of_all_its_cells_by_number_of_bonds_in_r2scan": {"Al": {"3": 6, "4": 301, "5": 17}, "N": {"3": 14, "4": 291, "5": 19}}, "density_in_r2scan_rvv10_g_per_cm3": 3.12, "static_dielectric_constant_in_r2scan": 9.81, "electronic_dielectric_constant_in_r2scan": 4.37, "gap_in_hse06_ev": 3.52, "gap_in_r2scan_ev": 2.77}, "run_times": ["a batch of r²SCAN relaxations in our DFT code, 59 runs (108 atoms): 9 to 493 s each on 16 vCPUs (AMD EPYC).", "a batch of r²SCAN single points in our DFT code, 6 runs (108 atoms): 7 to 10 s each on 16 vCPUs (AMD EPYC).", "a batch of HSE06 relaxations in our DFT code, 24 runs (108 atoms): 31 to 1,233 s each on 16 vCPUs (AMD EPYC).", "a batch of HSE06 single points in our DFT code, 12 runs (108 atoms): 16 to 224 s each on 16 vCPUs (AMD EPYC)."]}